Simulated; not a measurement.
{"formula": "Sr3MgAl", "space_group": "Cmcm", "property": "optical response and colour of a metal", "method": {"name": "r²SCAN", "program": "dft", "known_error": "In our tests on 21 metals, its reflectance near 633 nm missed the measured one by 4 percentage points in the median, but by 19 to 28 in copper, TiN and AuAl₂, and in an earlier test by 38 in VN."}, "notes": ["The spectrum is that of independent particles, without local fields or spin–orbit coupling. The free electrons' damping isn't calculated, but taken as 0.1 eV. The transitions between bands are smeared by 0.1 eV, and their lifetimes, which would smooth peaks and dips, are left out.", "A reflectance is a flat surface's at normal incidence, and the colour is that of its mirror reflection in daylight. They and ε are means over polarisations. The film is free-standing and has that mean ε, and the sunlight is AM1.5G. The sphere is far smaller than the wavelength, and a value for a range is a mean over photon energy. The dip is the lowest clear local minimum from 390 to 750 nm, and its place is only rough.", "The lowest plasmon is taken as the first energy at which ε₁ rises through zero with an ε₂ under 2, or under 5 if that zero is sharp. The strongest peak of energy loss can lie far higher. Over 8 eV ε₁ often grazes zero, so the plasmon can be many eV wide, and another zero could have counted. Its energy hasn't been tested against measurement."], "values": {"unscreened_plasma_energy_of_free_electrons_eV": 2.45, "least_unscreened_plasma_energy_over_polarisations_eV": 2.36, "polarisation_of_plasmon_and_onset": "none, as they are those of the mean ε", "lowest_plasmon_eV": 9.26, "interband_onset_eV": null, "reflectance_percent": {"450 nm": 56, "550 nm": 52, "633 nm": 58, "650 nm": 62}, "permittivity_at_633_nm": {"ε1": -5.4, "ε2": 7.4}, "dip_in_reflectance": {"wavelength_nm": 580, "reflectance_percent": 49}, "interband_ε2": {"0.5 eV": 82, "0.75 eV": 41, "1 eV": 24, "1.25 eV": 20, "1.5 eV": 16, "2 eV": 7.5, "3 eV": 5.1, "5 eV": 1.7}, "plasmonic_quality_−ε1/ε2_at_633_nm": 0.72, "colour_CIELAB": {"L*": 77, "a*": 2, "b*": -3, "C*": 3}, "sunlight_absorbed_by_an_opaque_piece_percent": 38, "daylight_through_a_10_nm_film_percent": 43, "width_of_hyperbolic_range_eV": 0.0, "absorption_of_a_small_sphere_in_water_um2_per_um3": {"400 to 700 nm": 36, "700 to 1350 nm": 7.1}, "mean_interband_ε2_from_800_to_2500_nm": 32}, "structure": {"cell": {"a": 5.788, "b": 22.522, "c": 5.786}, "sites": [["Sr", "4c", 0, 0.0742, 0.25], ["Sr", "4c", 0, 0.2497, 0.25], ["Sr", "4c", 0, 0.4257, 0.25], ["Mg", "4c", 0, 0.6627, 0.25], ["Al", "4c", 0, 0.8386, 0.25]], "relaxed_in": "r²SCAN", "starting_structure": "a calculated one from the Alexandria database"}, "ground_state": {"method": "r²SCAN", "program": "dft", "energy_above_hull_meV_per_atom": 60, "magnetic_order": "none"}, "notes_on_the_results": {"notes": ["The free electrons' plasma energy is 2.45 eV (2.4 along a, 2.6 along b and 2.4 along c). With the transitions between bands, the lowest plasmon lies at 9.26 eV, where the mean ε₁ rises through zero and ε₂, with the free electrons' part, is 0.37.", "The mean ε₂ of the transitions between bands is already over 1 at 0.3 eV, the lowest energy that is looked at, so no onset is given. A clear window, in which it stays under 1 just above the plasmon, is looked for only where the plasmon lies under 5 eV.", "At 633 nm, depending on the polarisation, it reflects 58% along a, 56% along b and 59% along c, a contrast of 3 points.", "Between 0.5 and 5 eV, a small sphere of it in water absorbs with its most prominent peak at 4.72 eV, where its cross-section for each volume is 205 μm² per μm³ and ε is −2.9 + 2.1i for the polarisation that absorbs most. The sphere's plasmon needs ε₁ near −3.5 and a small ε₂."]}, "run_times": {"this_property": ["r²SCAN single point with independent-particle optics (10 atoms, 160 k-points, 40-point k-mesh for the optics, 173 bands, k·p interpolation between the k-points): 96 s on 4 vCPUs (AMD EPYC)."]}}